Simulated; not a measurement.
{"formula": "PdAg", "space_group": "R-3m", "property": "relaxed structure and formation energy", "method": {"name": "r²SCAN", "program": "dft", "known_error": "On alloys and other crystals with few anions or none in our tests, it missed measured formation enthalpies by 0.05 eV per atom and volumes by 1.5% on average. Its competing phases and elements may have used one too. Put on one zero, their energies agreed within 0.13 meV per atom in nine of ten, but about one magnetic run in fifty ended in another state."}, "notes": ["A learned potential took the relaxation's first steps, and DFT finished it. No distortion of lower symmetry was looked for, except any that an order of spins or orbitals brings, so the crystal may be unstable against one.", "The hull is built from a list of measured and predicted phases of these elements, in the same method. Most of those were relaxed by a learned potential and then loosely by DFT, which in a few left the potential's cell as it was.", "In our tests the cohesive energies of 22 transition metals missed by 0.4 eV per atom on average, and a compound carries its elements' errors in proportion.", "The states at the Fermi level are averaged over about 0.1 eV.", "The formation energy is relative to fcc Pd (ferromagnetic in r²SCAN, unlike the real metal; the moments lower it by about 10 meV per atom) and fcc Ag.", "The relaxed crystal is itself among the listed phases, one from the Materials Project."], "values": {"formation_energy_eV_per_atom": -0.076, "energy_above_hull_meV_per_atom": 0, "cohesive_energy_eV_per_atom": 3.56, "band_gap_eV": 0.0, "states_at_fermi_level_per_eV_per_atom": 0.48, "unenhanced_sommerfeld_coefficient_mJ_per_K2_per_mol_of_atoms": 1.14, "density_g_per_cm3": 11.15, "volume_Å3_per_atom": 15.95, "magnetic_order": "none", "dimensions_of_bonding": 3, "is_polar": false, "nearest_neighbours_Å": {"Ag–Ag": 2.82, "Pd–Pd": 2.82}, "neighbours": {"Pd": "6 Pd at 2.82 Å and 6 Ag at 2.83 Å [cuboctahedron]", "Ag": "6 Ag at 2.82 Å and 6 Pd at 2.83 Å [cuboctahedron]"}, "lowest_mixture_of_other_formulas": [{"formula": "Pd4Ag5", "space_group": "C2/m", "share_of_atoms": 0.9, "formation_energy_eV_per_atom": -0.076, "structure_is_from": "Alexandria"}, {"formula": "Pd", "share_of_atoms": 0.1}], "energy_above_that_mixture_meV_per_atom": -8}, "structure": {"cell": {"a": 2.825, "c": 13.851}, "sites": [["Pd", "3a", 0, 0, 0], ["Ag", "3b", 0, 0, 0.5]], "relaxed_in": "r²SCAN", "before_relaxation": {"source": "a calculated one from the Materials Project", "space_group": "R-3m", "cell": {"a": 2.824, "c": 13.903}, "sites": [["Pd", "3a", 0, 0, 0], ["Ag", "3b", 0, 0, 0.5]]}}, "notes_on_the_results": {"notes": ["Another structure of this formula, one from the Materials Project in space group P-6m2, lies 12 meV per atom above the crystal.", "No lower state came from starting with parallel spins."]}, "run_times": {"relaxation_and_ground_state": ["r²SCAN single point, 4 runs (2 atoms): from 5 s (1,728 k-points, light settings) to 9 s (1,728 k-points, spin-polarised, light settings) on 4 vCPUs (AMD EPYC), summing to 28 s.", "r²SCAN relaxation, 2 runs (2 atoms, 6 steps): 12 s (2,916 k-points) and 21 s (6,912 k-points) on 4 vCPUs (AMD EPYC).", "r²SCAN single point with band energies (2 atoms, 1,372 k-points, bands at 663 k-points): 12 s on 4 vCPUs (AMD EPYC).", "Together these used 4.9 vCPU-minutes."]}}